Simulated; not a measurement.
{"formula": "CaS", "space_group": "Fm-3m", "property": "the optical frequencies, with the atoms that move in each", "method": {"name": "lattice dynamics at Γ, starting from the crystal as relaxed in r²SCAN+D4", "program": "our DFT code", "run_in": "r²SCAN+D4", "as_run": ["Our DFT code calculated the vibrations at Γ from displacements in r²SCAN+D4, for the relaxed crystal."], "in_general": "The harmonic frequencies at the zone centre of the primitive cell are calculated in the ground state's own method and magnetic order, for a metal or an insulator. They leave out the longitudinal shift, anharmonicity and the rest of the zone, so they can't show that a crystal is stable. Against 15 or more crystals' measurements, r²SCAN's and HSE06's highest frequency was typically 2 or 3% off, more if soft. Our DFT code gives the force constants, or VASP the forces on displaced atoms, from which our own scripts take them. The scripts impose the crystal's symmetry and the acoustic sum rule, and find the modes."}, "notes": ["Our DFT code calculated the vibrations at Γ from displacements in r²SCAN+D4, for the relaxed crystal."], "values": {"lowest_optical_vibration_at_Γ_in_cm⁻¹": 233, "highest_vibration_at_Γ_without_the_longitudinal_shift_in_cm⁻¹": 233}, "structure": {"cell": {"a": 5.679}, "sites": [["Ca", "4a", 0, 0, 0], ["S", "4b", 0.5, 0.5, 0.5]], "relaxed_in": "r²SCAN+D4", "starting_structure": "a measured one from the Crystallography Open Database"}, "notes_on_the_results": {"notes": ["Optical vibrations at Γ in cm⁻¹: 233 (×3). Its kinetic energy is 56% S and 44% Ca. In a polar crystal these are the transverse frequencies.", "Each element's frequency in cm⁻¹, if one of its atoms moved in every primitive cell, all in step, with the other atoms held, as a root mean square over sites and directions: Ca 155 and S 173. The root mean square of all the frequencies at Γ, with the three acoustic ones as zero, is 164 cm⁻¹."]}, "run_times": {"this_calculation": ["Our DFT code, r²SCAN+D4 finite-difference Γ-point phonons with their ground state (2 atoms, 6×6×6 k-mesh): 6 s on 4 vCPUs (Intel Xeon)."]}}